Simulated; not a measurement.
{"formula": "C38H30N2O2", "space_group": "P-1", "property": "orbital make-up of the electronic states", "method": {"name": "r²SCAN+rVV10, with Löwdin's projections of the states", "program": "our DFT code", "known_error": "In our tests on 61 crystals, our DFT code and VASP agreed within 0.05 eV on a centre and 1 point on a share nine times in ten, but another choice of orbitals often changes a share by 10 to 60% of itself, and typically moves a centre by 0.1 eV, or by 0.3 for an early metal's d and 0.7 for a metal's p."}, "notes": ["Our DFT code projects the states on free atoms' orbitals, made orthogonal by Löwdin's method, and our own script averages over energy, so counts and shares are approximate.", "A shell's centre is the mean energy of the middle 80% of its filled states, over all its element's atoms, and its marks are the means around their 10% and 90% points. Its count includes its share of the bonds, so a formally empty shell has one too.", "What a shell has below the lowest energy that is counted, as in the 2s bands of N, O and F, is left out, so its count can be short.", "Energies are from the valence-band top, and states are counted down to −12 eV. A shell may have gaps between its marks, so its centre is a mean and needn't be a level. Weight in a distant band can pull a mark far out, and the centre too.", "The shares of the highest filled and the lowest empty state are means over any states that are degenerate with them. Those within 0.3 eV can differ, since a flatter band nearby can outweigh that state.", "The rest of the states lies in shells that aren't named, such as most elements' outer s, or in no orbital, as between the atoms.", "The remaining notes are on the crystal's structure and ground state.", "In a crystal of molecules, the gap in r²SCAN+rVV10 was typically 35 to 45% narrower than by G₀W₀ in our tests."], "structure": {"cell": {"a": 5.846, "b": 8.529, "c": 14.434, "alpha": 88.5, "beta": 84.79, "gamma": 70.54}, "sites": [["C", "2i", 0.0078, 0.3944, 0.173], ["C", "2i", 0.0651, 0.6864, 0.9777], ["C", "2i", 0.0493, 0.2422, 0.3708], ["C", "2i", 0.0936, 0.5138, 0.7348], ["C", "2i", 0.0593, 0.3994, 0.3444], ["C", "2i", 0.1119, 0.3313, 0.7482], ["C", "2i", 0.1595, -0.0025, 0.7841], ["C", "2i", 0.0662, 0.8786, 0.2003], ["C", "2i", 0.09, 0.7132, 0.2184], ["C", "2i", 0.1519, 0.6041, 0.8935], ["C", "2i", 0.1739, 0.1564, 0.4439], ["C", "2i", 0.1827, 0.23, 0.0026], ["C", "2i", 0.197, 0.4685, 0.3925], ["C", "2i", 0.2564, 0.3134, 0.1524], ["C", "2i", 0.3359, 0.206, 0.7318], ["C", "2i", 0.3595, 0.0404, 0.7489], ["C", "2i", 0.3106, 0.2259, 0.4927], ["C", "2i", 0.3246, 0.381, 0.466], ["C", "2i", 0.3434, 0.2311, 0.0677], ["H", "2i", 0.0613, 0.811, 0.6657], ["H", "2i", 0.1787, 0.8692, 0.8005], ["H", "2i", 0.1912, 0.6839, 0.0287], ["H", "2i", 0.1644, 0.0348, 0.463], ["H", "2i", 0.2012, 0.5922, 0.3764], ["H", "2i", 0.2495, 0.166, 0.9365], ["H", "2i", 0.2231, 0.9109, 0.1723], ["H", "2i", 0.2667, 0.6179, 0.205], ["H", "2i", 0.345, 0.5391, 0.8787], ["H", "2i", 0.3887, 0.4831, 0.652], ["H", "2i", 0.3833, 0.3138, 0.2027], ["H", "2i", 0.4059, 0.1625, 0.5509], ["H", "2i", 0.4953, 0.2377, 0.707], ["H", "2i", 0.5363, 0.9456, 0.736], ["H", "2i", 0.4628, 0.8331, 0.9468], ["O", "2i", 0.3303, 0.5265, 0.715], ["N", "2i", 0.4633, 0.4447, 0.5194]], "relaxed_in": "r²SCAN+rVV10", "starting_structure": "a measured one from the Crystallography Open Database"}, "values": {"filled_shells": {"C 2p": {"electrons_per_atom": 2.8, "centre_eV": -4.28, "lower_mark_eV": -9.1, "upper_mark_eV": -0.5}, "H 1s": {"electrons_per_atom": 0.7, "centre_eV": -5.4, "lower_mark_eV": -9.4, "upper_mark_eV": -2.5}, "O 2p": {"electrons_per_atom": 4.7, "centre_eV": -3.56, "lower_mark_eV": -8.2, "upper_mark_eV": -0.8}, "N 2p": {"electrons_per_atom": 3.2, "centre_eV": -4.5, "lower_mark_eV": -8.7, "upper_mark_eV": -0.3}}, "shares_within_0.3_eV_of_the_valence_band_top_percent": {"C 2p": 88, "N 2p": 7, "O 2p": 3, "the rest": 2}, "shares_within_0.3_eV_of_the_conduction_band_bottom_percent": {"N 2p": 53, "C 2p": 44, "O 2p": 1, "the rest": 3}, "shares_of_the_highest_filled_state_percent": {"C 2p": 94, "N 2p": 4, "O 2p": 1, "the rest": 2}, "shares_of_the_lowest_empty_state_percent": {"N 2p": 57, "C 2p": 39, "O 2p": 1, "H 1s": 1, "the rest": 3}}, "ground_state": {"method": "r²SCAN+rVV10", "program": "our DFT code", "energy_above_hull_meV_per_atom": 205, "magnetic_order": "none"}, "run_times": {"this_property": ["Our DFT code, r²SCAN+rVV10 single point with density of states (72 atoms, 45 k-points, 280-point k-mesh for the density of states): 89 s on 16 vCPUs (AMD EPYC)."]}}